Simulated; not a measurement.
{"formula": "Sr6N2Po3", "space_group": "I4/mmm", "property": "effective masses", "method": {"name": "r²SCAN+rVV10 without spin–orbit coupling or phonons, as the bare bands' conductivity masses, averaged over each edge's carriers at 300 K", "program": "The DFT code and BoltzTraP2 26.3.1", "known_error": "Without spin–orbit coupling, masses in compounds of Tl, Pb, Bi, Po or At can be far off, and in our tests on two lead chalcogenides were about four times the measured ones or more."}, "notes": ["A carrier's mass is the harmonic mean over directions.", "The distance to the next band is the least at one k-point, among the states within 0.1 eV of the edge.", "Spin–orbit coupling on its heavy atoms can change the masses markedly.", "Spin–orbit coupling splits a degenerate valence top, and can make the holes' density-of-states mass lighter.", "Coordinates of k are in the reciprocal axes of the conventional cell.", "The remaining notes are on the crystal's structure and ground state.", "Nearly all the compounds of Po from which the hull is built are copies of like elements' compounds, so a missing competing phase is likelier than usual.", "With spin–orbit coupling a gap in r²SCAN+rVV10 is usually too narrow, so it needn't be nearer the real one than the gap without."], "caution": "The crystal's structure or ground state is in some doubt; see the notes after the results.", "values": {"electron_mass_mₑ": 0.28, "electron_masses_by_direction_mₑ": {"in the ab plane": 0.44, "along c": 0.16}, "electron_density_of_states_mass_mₑ": 0.27, "effective_density_of_conduction_states_at_300_K_per_cm3": 3.6e+18, "conduction_bottom_at": "Γ", "distance_to_the_next_conduction_band_eV": 0.27, "hole_mass_mₑ": 1.1, "hole_masses_by_direction_mₑ": {"in the ab plane": 0.88, "along c": 2.6}, "hole_density_of_states_mass_mₑ": 4.1, "effective_density_of_valence_states_at_300_K_per_cm3": 2.1e+20, "valence_top_at": "zone-boundary point k = (0, 0, 1)", "distance_to_the_next_valence_band_eV": 0.0}, "structure": {"cell": {"a": 5.062, "c": 27.248}, "sites": [["Sr", "4e", 0, 0, 0.3092], ["Sr", "8g", 0, 0.5, 0.086], ["N", "4e", 0, 0, 0.3954], ["Po", "2a", 0, 0, 0], ["Po", "4e", 0, 0, 0.1801]], "relaxed_in": "r²SCAN+rVV10", "starting_structure": "a guess, made by putting other elements into another crystal's structure, with its cell estimated from like compounds, by learned potentials and a fit to DFT's volumes"}, "ground_state": {"method": "r²SCAN+rVV10", "program": "dft", "energy_above_hull_meV_per_atom": 0, "magnetic_order": "none"}, "notes_on_the_results": {"notes": ["The valence band comes within 0.02 eV of its top at Γ too.", "Two bands meet at the valence top, to within 5 meV.", "The remaining notes are on the crystal's structure and ground state.", "Spin–orbit coupling narrows the gap in r²SCAN+rVV10 little, if at all. In our tests on such compounds of Pb, Bi or Po, that gap was typically 20 to 30% narrower than HSE06's, which may itself be too wide."]}, "run_times": {"this_property": ["r²SCAN+rVV10 single point with band energies, 2 runs (11 atoms, 72 k-points): 43 s (bands at 1 k-point) and 59 s (bands at 22 k-points) on 4 vCPUs (Intel Xeon).", "r²SCAN+rVV10 single point with band energies, 5 runs (11 atoms, 72 k-points): from 27 s (bands at 320 k-points) to 56 s (bands at 245 k-points) on 16 vCPUs, summing to 3.3 min.", "BoltzTraP2, band interpolation and Boltzmann transport (11 atoms, 8 bands, 595 irreducible k-points): 8 s on 4 vCPUs (AMD EPYC).", "Together these used 61 vCPU-minutes."]}}